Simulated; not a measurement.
{"conductor": "Ta2Si (CuAl2 type)", "space_group": "I4/mcm (140)", "shape": "a free-standing wire along [100]", "atoms_in_the_bare_cut's_repeat": "Ta14Si7", "nominal_diameter_nm_at_r²SCAN's_lattice": 0.83, "series": ["The wires of Ta2Si (CuAl2 type) along [100]", "Conductors' bare wires of about 0.8 nm in diameter"], "about": "The ballistic conductance counts the channels that are open along the current, with the atoms at rest. It's the most that this perfect periodic structure could pass, with ideal contacts, and isn't a resistivity: a real line conducts far less once it's longer than a mean free path, and roughness can scatter its surface's states most.", "method": "Plane-wave PAW DFT in VASP, in r²SCAN, PBEsol, RPBE and PBEsol+SOC, at 450 eV, with the datasets Si and Ta_pv, about 11 Å of vacuum and no dipole correction. The structure is r²SCAN's, and in PBEsol and RPBE it's scaled evenly to that method's own bulk volume, without being relaxed again. PBEsol+SOC adds spin–orbit coupling to PBEsol's converged potential, without further self-consistency. The self-consistent run, which gives the work function, has a Gaussian smearing of 0.06 eV, and k-points that span 60 Å or more. In its fixed potential we took the bands and their slopes at 33 k-points in r²SCAN, on a mesh that is 3 times as fine near the Fermi level. Our own script then continued each level linearly across its cell of that mesh, found the chemical potential at 300 K, and averaged the number of open channels over the electrons' energies. The bulk's values are calculated likewise, along the same direction. The nominal diameter and cross-section are those of a cylinder that holds the conductor's atoms at the bulk's mean volume for an atom. The excess energy is at 0 K, over as much of the bulk crystal as its atoms make. 1 fΩ m² is 10⁻¹⁵ Ω m², and one quantum is 77.5 µS.", "structure_found_by": "Of the round cuts of about this diameter through the crystal, we took the one that breaks the fewest bonds for its girth and keeps near the formula, by a count of bonds and not by DFT. It keeps r²SCAN's bulk lattice along its axis, in the shortest repeat. PBEsol relaxed all its atoms, both as cut and from a shaken start with no symmetry. The shaken one ended no lower, to within 7 meV, so r²SCAN then relaxed the other. Longer repeats and other packings weren't searched, so it needn't be the lowest form, and a real wire might reconstruct or break up. r²SCAN's relaxation has 0.1 eV of smearing, and k-points that span 80 Å or more. With those it also tried a start with parallel moments and one with mixed signs. No moment of 0.1 μB stayed that lowers the cell by 3 meV. r²SCAN's final run at that structure had no spin and a conductance along [100] of 0.278 per fΩ m². Another start ended in a different state, 1.2 meV lower, with a largest moment of 0.13 μB. We then relaxed the wire once more from that start, with k-points that span 150 Å and the final run's smearing, and with each stage taking the last one's density. On those k-points it ended 10 meV below the earlier structure, which wasn't relaxed again, and on the final run's it lay 9 meV below the first state. The results are all at this last structure, where the other methods start from its moments, and take a start from larger ones only if it ends over 3 meV lower. Another magnetic order may be lower still.", "tests": "Our sums gave free electrons' exact conductance within 1% in one, two and three dimensions, but they can miscount at a node or a small gap, usually upwards, unless the mesh there is very fine. Several metals' bulk conductances are within about 1% of those that a second code, our DFT code, gave by another method, and CoSi's and CuAl2's within 3%. A finer mesh moved most tested bulks' by at most about 1%. In six wires, of Cu, Ru, Mo, NiAl, CoSi and NbAs, a cutoff of 600 eV, 5 Å more vacuum or denser k-points in the self-consistent run moved r²SCAN's conductance by at most 1.3%, its excess energy by 0.2% and its work function by 0.09 eV (2%). Two other settings matter more. ", "lab_check": "The conductance hasn't been checked against measurements. The work functions missed our check, on 24 clean faces of ten elements, in films of 1.5 nm or more, against Derry, Kern and Worth's recommended values (as arXiv:1902.07811 quotes them). On average r²SCAN's were 0.28 eV (5.9%) off, PBEsol's 0.20 eV (4.2%) and RPBE's 0.41 eV (8.7%), mostly too low, where our mark was 5%. Their changes between faces were 38 to 43% off, against a mark of 35%, though about 89% had the right sign.", "doubts": ["Some of these results are doubtful; see the notes after them."], "results": {"r²SCAN": {"ballistic_conductance_along": {"[100]": {"in_quanta_of_2e2_over_h": 1.97, "per_area_of_the_cross_section_per_fOhm_m2": 0.28, "the_bulk's_per_fOhm_m2": 0.412, "over_the_bulk's": 0.68, "quanta_with_the_chemical_potential_shifted_by_eV": {"-0.2": 1.2, "-0.1": 1.66, "+0.1": 1.76, "+0.2": 1.03}, "percent_in_the_up_spin": 50, "conductivity_over_the_bulk's_if_all_states_had_one_lifetime": 0.517}}, "density_of_states_at_the_chemical_potential_per_eV_and_atom_of_the_conductor": 0.368, "the_bulk's_density_of_states": 0.48, "work_function_eV": 3.69, "excess_energy_eV_per_atom": 1.407, "excess_energy_per_nominal_surface_J_m2": 2.93, "moments_in_the_atoms'_spheres_muB": {"least": -0.17, "most": 0.17, "sum": 0.0}}, "PBEsol": {"lengths_scaled_by": 0.9956, "ballistic_conductance_along": {"[100]": {"in_quanta_of_2e2_over_h": 1.97, "per_area_of_the_cross_section_per_fOhm_m2": 0.282, "the_bulk's_per_fOhm_m2": 0.395, "over_the_bulk's": 0.714, "quanta_with_the_chemical_potential_shifted_by_eV": {"-0.2": 1.41, "-0.1": 1.81, "+0.1": 1.75, "+0.2": 1.83}, "conductivity_over_the_bulk's_if_all_states_had_one_lifetime": 0.492}}, "density_of_states_at_the_chemical_potential_per_eV_and_atom_of_the_conductor": 0.482, "the_bulk's_density_of_states": 0.499, "work_function_eV": 3.76, "excess_energy_eV_per_atom": 1.447, "excess_energy_per_nominal_surface_J_m2": 3.04, "moments_in_the_atoms'_spheres_muB": "none"}, "RPBE": {"lengths_scaled_by": 1.009, "ballistic_conductance_along": {"[100]": {"in_quanta_of_2e2_over_h": 1.95, "per_area_of_the_cross_section_per_fOhm_m2": 0.272, "the_bulk's_per_fOhm_m2": 0.401, "over_the_bulk's": 0.678, "quanta_with_the_chemical_potential_shifted_by_eV": {"-0.2": 1.36, "-0.1": 1.63, "+0.1": 1.64, "+0.2": 1.76}, "conductivity_over_the_bulk's_if_all_states_had_one_lifetime": 0.481}}, "density_of_states_at_the_chemical_potential_per_eV_and_atom_of_the_conductor": 0.475, "the_bulk's_density_of_states": 0.529, "work_function_eV": 3.57, "excess_energy_eV_per_atom": 1.253, "excess_energy_per_nominal_surface_J_m2": 2.56, "moments_in_the_atoms'_spheres_muB": "none"}, "PBEsol+SOC": {"lengths_scaled_by": 0.9956, "ballistic_conductance_along": {"[100]": {"in_quanta_of_2e2_over_h": 1.93, "per_area_of_the_cross_section_per_fOhm_m2": 0.277, "the_bulk's_per_fOhm_m2": 0.257, "over_the_bulk's": 1.08, "quanta_with_the_chemical_potential_shifted_by_eV": {"-0.2": 1.33, "-0.1": 1.93, "+0.1": 1.49, "+0.2": 2.05}, "conductivity_over_the_bulk's_if_all_states_had_one_lifetime": 0.607}}, "density_of_states_at_the_chemical_potential_per_eV_and_atom_of_the_conductor": 0.643, "the_bulk's_density_of_states": 0.335}}, "agreement_on_the_conductance_per_area": {"[100]": {"range_across_methods_as_percent_of_their_mean": 4, "it_is": "above the bulk's in some methods, and below it in others"}}, "inside_the_wire": {"about": "In r²SCAN. The shares of the conductance along [100] weigh each state by its projections on the atoms' spheres, which favour d orbitals.", "a_bond_joins_atoms_of_the_ideal_cut_within_A": 3.16, "percent_of_the_bulk's_bonds_lost": 32, "mean_change_in_a_bond's_length_percent": -1.7, "widest_distance_across_between_nuclei_A": 7.5, "percent_of_atoms_that_lost_a_bond": 76, "percent_of_the_conductance_on_those": 85}, "structure_in_r²SCAN": {"repeat_A": [[6.17, 0.0, 0.0]], "currents'_directions": {"[100]": [1.0, 0.0, 0.0]}, "atoms_A": [["Si", 0.0, 5.489, 9.155], ["Ta", 4.12, 3.929, 8.786], ["Ta", 2.05, 5.434, 7.552], ["Si", 0.0, 3.763, 7.048], ["Ta", 5.164, 6.182, 6.944], ["Ta", 1.006, 3.185, 9.399], ["Ta", 2.136, 5.513, 10.636], ["Ta", 4.035, 6.938, 9.47], ["Ta", 5.097, 4.498, 11.236], ["Ta", 1.074, 7.724, 8.594], ["Ta", 3.97, 3.88, 5.735], ["Ta", 2.2, 2.453, 6.904], ["Si", 2.967, 3.045, 11.119], ["Si", 3.203, 7.896, 7.146], ["Si", 0.0, 7.004, 11.006], ["Si", 3.224, 6.372, 5.249], ["Si", 2.945, 1.485, 9.252], ["Ta", 5.079, 1.608, 7.887], ["Ta", 1.09, 5.011, 5.099], ["Ta", 0.987, 7.604, 5.806], ["Ta", 5.183, 1.788, 10.568]], "their_moments_muB": [0.0, 0.01, -0.01, 0.0, 0.01, -0.01, 0.0, 0.0, -0.02, 0.02, 0.07, -0.07, 0.0, 0.0, 0.0, 0.0, 0.0, -0.17, 0.17, 0.07, -0.07]}, "notes_on_the_results": {"doubts": ["It has moments in r²SCAN, unlike the bulk in these runs. r²SCAN tends to overestimate a metal's moments, so they may be too large or spurious.", "The methods differ by over half on the largest moment, which is part of their spread.", "In r²SCAN two starts ended in different states of the spins, and this is the lowest that we found."]}, "run_times": ["r²SCAN relaxation of a bulk crystal, in VASP, 2 runs (6 atoms): 117 to 229 s each on 16 vCPUs (AMD EPYC, Intel Xeon).", "r²SCAN bands of a bulk crystal, in VASP (6 atoms): 368 s on 32 vCPUs (Intel Xeon).", "PBEsol relaxation of a bulk crystal, in VASP, 2 runs (6 atoms): 30 to 175 s each on 16 vCPUs (Intel Xeon).", "PBEsol bands of a bulk crystal, in VASP (6 atoms): 208 s on 32 vCPUs (Intel Xeon).", "RPBE relaxation of a bulk crystal, in VASP, 2 runs (6 atoms): 35 to 297 s each on 16 vCPUs (AMD EPYC, Intel Xeon).", "RPBE bands of a bulk crystal, in VASP (6 atoms): 155 s on 32 vCPUs (AMD EPYC).", "PBEsol bands with spin–orbit coupling of a bulk crystal, in VASP (6 atoms): 788 s on 32 vCPUs (Intel Xeon).", "PBEsol relaxation of a wire, in VASP, 2 runs (21 atoms): 386 to 482 s each on 32 vCPUs (AMD EPYC).", "r²SCAN relaxation of a wire, in VASP (21 atoms): 417 s on 32 vCPUs (AMD EPYC).", "r²SCAN single point of a wire, in VASP, 5 runs (21 atoms): 440 to 2,323 s each on 32 vCPUs (AMD EPYC, Intel Xeon).", "r²SCAN bands of a wire, in VASP (21 atoms): 1,234 s on 32 vCPUs (AMD EPYC).", "r²SCAN single point of a bulk crystal, in VASP (6 atoms): 291 s on 16 vCPUs (AMD EPYC).", "PBEsol bands of a wire, in VASP, 2 runs (21 atoms): 754 to 1,699 s each on 32 vCPUs (AMD EPYC, Intel Xeon).", "PBEsol single point of a bulk crystal, in VASP (6 atoms): 136 s on 16 vCPUs (AMD EPYC).", "RPBE bands of a wire, in VASP, 2 runs (21 atoms): 861 to 1,897 s each on 32 vCPUs (AMD EPYC).", "RPBE single point of a bulk crystal, in VASP (6 atoms): 91 s on 16 vCPUs (Intel Xeon).", "PBEsol bands with spin–orbit coupling of a wire, in VASP, 2 runs (21 atoms): 3,270 to 3,362 s each on 32 vCPUs (AMD EPYC).", "r²SCAN relaxation and then bands of a wire, in VASP (21 atoms): 9,667 s on 32 vCPUs (AMD EPYC).", "PBEsol single point of a wire, in VASP (21 atoms): 154 s on 32 vCPUs (Intel Xeon).", "RPBE single point of a wire, in VASP (21 atoms): 264 s on 32 vCPUs (AMD EPYC)."]}